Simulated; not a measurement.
{"formula": "CaLa2Bi2", "space_group": "P4/mbm", "property": "electric field gradients and quadrupole couplings", "method": {"name": "r²SCAN+rVV10", "program": "dft", "known_error": "In our tests on 74 crystals, 83 quadrupole couplings of various elements lay typically 10% from the measured ones, and within 25% four times in five, though small ones can be far off."}, "notes": ["The gradients are for atoms at rest. Vzz is the tensor's principal value of largest size. A coupling is the size of eQVzz/h, for the isotope's tabulated quadrupole moment Q (Stone, IAEA, INDC(NDS)-0833, 2021, and for Bi arXiv:2503.19488). The gradients are calculated with harder PAW data than usual, which can change the gradients at elements other than Bi by about a tenth.", "Spin–orbit coupling is left out, which can move the gradients at and beside Bi. In our tests it moved some heavy elements' by next to nothing, and Bi's in Bi₂Se₃ by over half."], "caution": "Some of these results are doubtful; see the notes after them.", "structure": {"cell": {"a": 8.683, "c": 4.479}, "sites": [["Ca", "2a", 0, 0, 0], ["La", "4h", 0.1527, 0.6527, 0.5], ["Bi", "4g", 0.3474, 0.8474, 0]], "relaxed_in": "r²SCAN+rVV10", "starting_structure": "a calculated one from the Open Quantum Materials Database"}, "values": {"sites": {"Ca": {"Vzz_1e21_V_per_m2": -0.87, "asymmetry": 0.0, "isotope": "43Ca", "quadrupole_coupling_size_MHz": 0.856, "highest_NQR_line_MHz": 0.184}, "La": {"Vzz_1e21_V_per_m2": -7.45, "asymmetry": 0.45, "isotope": "139La", "quadrupole_coupling_size_MHz": 37.1, "highest_NQR_line_MHz": 7.79}, "Bi": {"Vzz_1e21_V_per_m2": 4.53, "asymmetry": 0.34, "Vzz_axis": "at right angles to c", "isotope": "209Bi", "quadrupole_coupling_size_MHz": 46.2, "highest_NQR_line_MHz": 7.62}}}, "ground_state": {"method": "r²SCAN+rVV10", "program": "dft", "energy_above_hull_meV_per_atom": 5, "magnetic_order": "none"}, "notes_on_the_results": {"notes": ["By Löwdin's projections, Bi's p orbital along the axis of Vzz holds 1.33 electrons, and the two across it 1.26 each on average. These counts move charge from anions to cations, so they compare only between sites with like neighbours, and to about 0.03 electron. In our tests an imbalance of under 0.2 electron followed the gradient poorly.", "At Ca and La, a coarser mesh of k-points may change the gradient by up to a quarter, or by 0.04 × 10²¹ V/m² where it is small."]}, "run_times": {"this_property": ["r²SCAN+rVV10 single point with electric field gradients, 2 runs (10 atoms, 800 eV cutoff): 35 s (576 k-points) and 57 s (1,152 k-points) on 16 vCPUs (AMD EPYC).", "r²SCAN+rVV10 single point (10 atoms, 252 k-points): 40 s on 4 vCPUs (AMD EPYC).", "Together these used 27 vCPU-minutes."]}}